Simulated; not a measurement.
{"formula": "Ni5Zn", "space_group": "P-62m", "property": "plasma frequency and Fermi velocity", "method": {"name": "r²SCAN", "program": "The DFT code and BoltzTraP2 26.3.1", "known_error": "In our tests on 28 metals, its plasma frequencies missed the measured ones by 13% in the median and were mostly too high, most of all in the magnets Fe and FeSn, at 1.7 and 2.6 times the measured."}, "notes": ["BoltzTraP2 interpolated the bands from 4224 irreducible k-points. The sums over the Fermi surface are at 300 K, without spin–orbit coupling. The plasma frequency is Drude's, unscreened. All electrons are taken to have one mean free path λ, which isn't calculated. Correlations that make electrons heavier are left out.", "These are the figures of the magnetic order that is given, and can change much with that order.", "The remaining notes are on the crystal's structure and ground state.", "r²SCAN can give a metal moments that are too large, or that the real one lacks, and can choose the wrong order."], "caution": "The crystal's structure or ground state is in some doubt; see the notes after the results.", "structure": {"cell": {"a": 4.302, "c": 4.061}, "sites": [["Ni", "2c", "1/3", "2/3", 0], ["Ni", "3g", 0.3421, 0, 0.5], ["Zn", "1a", 0, 0, 0]], "relaxed_in": "r²SCAN", "starting_structure": "a calculated one from the Alexandria database"}, "values": {"plasma_frequency_eV": 5.44, "rms_fermi_velocity_1e5_m_per_s": 3.03, "resistivity_times_mean_free_path_1e-16_ohm_m2": 7.62, "lowest_plasma_frequency_eV": 5.05, "highest_plasma_frequency_eV": 5.63, "resistivity_times_mean_free_path_along_best_axis_1e-16_ohm_m2": 7.5, "resistivity_times_mean_free_path_along_worst_axis_1e-16_ohm_m2": 7.88, "spin_polarisation_of_current_percent": 64}, "ground_state": {"method": "r²SCAN", "program": "dft", "energy_above_hull_meV_per_atom": 52, "magnetic_order": "ferromagnetic"}, "notes_on_the_results": {"notes": ["The plasma frequency is 5.63 eV in the ab plane and 5.05 along c, with a root mean square of 5.44.", "The resistivity times λ is 7.50 × 10⁻¹⁶ Ω m² in the ab plane and 7.88 along c, with a harmonic mean of 7.62.", "The mean plasma frequency is 4.92 eV for the majority spin and 2.32 eV for the minority spin, which add in squares. In these sums the two spins have 0.18 and 1.16 states per eV and atom, with root-mean-square velocities of 7.44 and 1.39 × 10⁵ m/s. With one relaxation time, the current's spin polarisation is 64%, in favour of the majority spin.", "The remaining notes are on the crystal's structure and ground state.", "Another structure of this formula, one from Alexandria in space group Cmmm, lies 35 meV per atom below the crystal."]}, "run_times": {"this_property": ["r²SCAN single point with band energies (6 atoms, 12×12×12 k-mesh, bands at 112 k-points, spin-polarised): 66 s on 4 vCPUs (Intel Xeon).", "r²SCAN single point with band energies, 16 runs (6 atoms, 12×12×12 k-mesh, spin-polarised): from 13 s to 57 s (both of those: bands at 603 k-points) on 16 vCPUs, summing to 9.0 min.", "BoltzTraP2, band interpolation and Boltzmann transport, 4 runs (6 atoms, 16 bands): from 26 s (243 irreducible k-points) to 39 s (1,547 irreducible k-points) on 4 vCPUs (AMD EPYC), summing to 2.0 min.", "BoltzTraP2, band interpolation and Boltzmann transport (6 atoms, 16 bands, 4,224 irreducible k-points): 2.8 min on 32 vCPUs (AMD EPYC).", "Together these used 4.1 vCPU-hours."]}}